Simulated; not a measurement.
{"formula": "Zr2Fe3Ni", "space_group": "P6_3/mmc", "property": "electric field gradients and quadrupole couplings", "method": {"name": "r²SCAN", "program": "our DFT code", "known_error": "In our tests on 74 crystals, none a known magnet or with a U, 83 quadrupole couplings lay typically 10% from the measured ones, but small ones can be far off, and in four salts with nearly degenerate d orbitals Fe's Mössbauer splittings were mostly 1.6 to 3 times too large."}, "notes": ["The gradients are for atoms at rest. Vzz is the tensor's principal value of largest size. A coupling is the size of eQVzz/h, for the isotope's tabulated quadrupole moment Q (Stone, IAEA, INDC(NDS)-0833, 2021).", "The gradient at Ni is less sure than the known error says. In our repeats of gradients over 0.3 × 10²¹ V/m² that passed our other checks, our DFT code's and VASP's sizes differed by over a quarter at 17 of 48 sites of Ni and 12 of 44 of Ir, against 4% of all others.", "The gradients are those of the magnetic state, whose order, uneven filling of the orbitals or slight distortion can give a site a gradient or an asymmetry that the structure's symmetry forbids. Where it makes a site's atoms differ, the largest is given. An NQR line leaves out the hyperfine field of that order, which would split it.", "The remaining notes are on the crystal's structure and ground state.", "r²SCAN puts the magnetic metals Cr, Fe and Co too low in energy beside many of their compounds, so one that has been made can seem unstable, most of all where that element is among its competing phases.", "r²SCAN can give a metal moments that are too large, or that the real one lacks, and can choose the wrong order."], "caution": "Some of these results are doubtful; see the notes after them.", "values": {"sites": {"Zr": {"Vzz_1e21_V_per_m2": -0.79, "asymmetry": 0.0, "isotope": "91Zr", "quadrupole_coupling_size_MHz": 3.36, "highest_NQR_line_MHz": 1.01}, "Fe": {"Vzz_1e21_V_per_m2": -3.38, "asymmetry": 0.39}, "Ni": {"Vzz_1e21_V_per_m2": -0.71, "asymmetry": 0.0, "Vzz_axis": "along c", "isotope": "61Ni", "quadrupole_coupling_size_MHz": 2.79, "highest_NQR_line_MHz": 1.4}}}, "structure": {"cell": {"a": 4.948, "c": 8.241}, "sites": [["Zr", "4f", "1/3", "2/3", 0.0628], ["Fe", "6h", 0.831, 0.662, 0.25], ["Ni", "2a", 0, 0, 0]], "relaxed_in": "r²SCAN", "starting_structure": "a calculated one from the Alexandria database"}, "ground_state": {"method": "r²SCAN", "program": "our DFT code", "energy_above_hull_meV_per_atom": 61, "magnetic_order": "antiferromagnetic", "kind_of_order_is_decided_in_this_method": false}, "notes_on_the_results": {"notes": ["By Löwdin's projections, Ni's d orbitals hold 8.79 electrons, and dxy + dx²−y² − (dxz + dyz)/2 − dz² is 0.00, with z along the axis of Vzz. These counts move charge from anions to cations, so they compare only between sites with like neighbours, and to about 0.03 electron. A positive imbalance makes Vzz more positive, but uneven p orbitals, which aren't counted, often outweigh it.", "At Zr and Fe, a coarser mesh of k-points may change the gradient by up to a quarter, or by 0.04 × 10²¹ V/m² where it is small.", "The remaining notes are on the crystal's structure and ground state.", "The magnetic order is undecided, since the lowest states are too close to rank with confidence."]}, "run_times": {"this_property": ["Our DFT code, r²SCAN single point with electric field gradients, 2 runs (12 atoms, spin-polarised): 42 s (600 k-points) and 1.8 min (1,352 k-points) on 16 vCPUs.", "Our DFT code, r²SCAN single point (12 atoms, 600 k-points, spin-polarised): 97 s on 16 vCPUs (Intel Xeon).", "Together these used 66 vCPU-minutes."]}}